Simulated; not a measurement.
{"formula": "Rb2LiSrBr5", "space_group": "Cmc2_1", "property": "spin–orbit splittings at the band edges", "method": {"name": "r²SCAN with spin–orbit coupling", "program": "dft", "known_error": "In our tests on 11 semiconductors with no atom heavier than tellurium, r²SCAN's split-off energies were typically 5% under the measured ones (in Carrier and Wei, arXiv:cond-mat/0403409), while its gaps are usually too narrow, and its spin splittings have had only one test against measurement (Sakano et al., arXiv:1205.3005)."}, "notes": ["The bands, and so the gap, were made self-consistent with spin–orbit coupling, with no atom moved.", "The remaining notes are on the crystal's structure and ground state.", "The gap of a halide in r²SCAN+rVV10 is typically 25 to 35% too narrow, by our tests."], "caution": "Some of these results are doubtful; see the notes after them.", "values": {"r²SCAN_gap_without_the_coupling_eV": 5.03, "r²SCAN_gap_with_the_coupling_eV": 4.89, "valence_top_at": "Γ", "conduction_bottom_at": "Γ", "valence_spin_splitting_meV": 0, "valence_spin_splitting_coefficient_α_eV_Å": 0.1, "conduction_spin_splitting_meV": 0, "conduction_spin_splitting_coefficient_α_eV_Å": "under 0.05"}, "structure": {"cell": {"a": 4.542, "b": 19.121, "c": 13.878}, "sites": [["Rb", "4a", 0, 0.1072, 0], ["Rb", "4a", 0, 0.1268, 0.3567], ["Li", "4a", 0, 0.4561, 0.2566], ["Sr", "4a", 0, 0.1983, 0.6627], ["Br", "4a", 0, 0.0395, 0.6716], ["Br", "4a", 0, 0.2923, 0.0165], ["Br", "4a", 0, 0.3167, 0.3109], ["Br", "4a", 0, 0.3535, 0.6769], ["Br", "4a", 0, 0.4932, 0.9172]], "relaxed_in": "r²SCAN+rVV10", "starting_structure": "a calculated one from the Alexandria database"}, "ground_state": {"method": "r²SCAN+rVV10", "program": "dft", "energy_above_hull_meV_per_atom": 17, "magnetic_order": "none"}, "notes_on_the_results": {"notes": ["Without the coupling, the valence edge at Γ has three levels within 48 meV. With it, the second pair of levels there lies 33 meV lower than the first, and the third 110 meV lower. The closest fit to one threefold level has a split-off energy of 86 meV. That doesn't count as a value, since without the coupling another level lies only 31 meV beyond them, and may be among those pairs.", "Without the coupling, the conduction edge isn't a threefold level that lies clear of the other bands, so it gets no split-off energy.", "Spins at the valence edge: the band's two branches lie within 1 meV of each other. Near Γ they part by 2αk, with a linear coefficient α of 0.10 eV Å along [1 0 0] and next to nothing across it. The spins keep mostly to one axis, along [0 1 0]. Their component along it makes up 100% of their squared length, with each direction of k weighted by its splitting squared. Rashba's pattern makes up 50% of the spins' squared length, with the same weights.", "Spins at the conduction edge: the band's two branches lie within 1 meV of each other. Near Γ they have no splitting that is linear in k, or one with a coefficient under 0.05 eV Å."]}, "run_times": {"this_property": ["r²SCAN single point, 2 runs (18 atoms): 26 s (20 k-points) and 53 s (80 k-points) on 4 vCPUs (Intel Xeon).", "r²SCAN single point with band energies (18 atoms, 20 k-points, bands at 54 k-points): 15 s on 16 vCPUs (Intel Xeon).", "r²SCAN single point with band energies (18 atoms, 20 k-points, bands at 5 k-points): 31 s on 4 vCPUs (Intel Xeon).", "r²SCAN+SOC single point with band energies (18 atoms, 20 k-points, with a search for the band edges over many further k-points): 2.5 min on 16 vCPUs (Intel Xeon).", "Together these used 52 vCPU-minutes."]}}